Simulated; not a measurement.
{"formula": "BaYbIr2N2", "space_group": "P-4m2", "property": "magnetic ground state among collinear orders", "method": {"name": "r²SCAN", "program": "dft", "known_error": "On compounds of Ce, Yb and the actinides in our tests, it told rightly whether a magnet has a net moment or is an antiferromagnet in 29 of 41, and gave moments to 30 of 43 that have no magnetic order. Its competing phases and elements may have used any of our builds. Put on one zero, their energies agreed within 0.13 meV per atom in nine of ten, but about one magnetic run in fifty ended in another state."}, "notes": ["The moments are spins alone, and a site's is that within a sphere whose radius is about 0.4 of its atom's shortest bond.", "The values with spin–orbit coupling rest on a further run, with no atom moved and the spins started along c. All the others leave it out.", "r²SCAN binds trivalent Yb too weakly, by about 0.6 eV for each Yb atom beyond its usual error, and divalent YbCl₂ by 0.4, in our tests against measurement. It also puts Yb's filled 4f levels too high, which narrows the gap of a compound of divalent Yb or closes it.", "r²SCAN can give a metal moments that are too large, or that the real one lacks, and can choose the wrong order."], "caution": "Some of these results are doubtful; see the notes after them.", "structure": {"cell": {"a": 3.757, "c": 7.758}, "sites": [["Ba", "1a", 0, 0, 0], ["Yb", "1d", 0, 0, 0.5], ["Ir", "2f", 0.5, 0.5, 0.2956], ["N", "2g", 0, 0.5, 0.2916]], "relaxed_in": "r²SCAN", "starting_structure": "a calculated one from the Open Quantum Materials Database"}, "values": {"magnetic_order": "ferromagnetic", "kind_of_order_is_decided_in_this_method": false, "net_moment_μB_per_formula_unit": 0.45, "magnetisation_T": 0.048, "site_moments_μB": {"Yb": 0.43}, "spin_polarisation_at_fermi_level_percent": -65, "with_spin_orbit": {"sizes_of_spin_moments_μB": {"Yb": 0.3}, "net_spin_moment_μB_per_formula_unit": 0.3}, "without_it_on_the_same_k_points": {"sizes_of_spin_moments_μB": {"Yb": 0.44}, "net_spin_moment_μB_per_formula_unit": 0.43}, "list_of_orders": [{"order": "parallel spins", "energy_meV_per_magnetic_atom": 0}, {"order": "spins opposed in none of the Yb–Yb pairs at 3.76 Å and all at 7.76 Å", "energy_meV_per_magnetic_atom": 0.0}, {"order": "spins opposed in half of the Yb–Yb pairs at 3.76 Å and none at 7.76 Å", "energy_meV_per_magnetic_atom": 2.1}, {"order": "spins opposed in all of the Yb–Yb pairs at 3.76 Å and all at 7.76 Å", "energy_meV_per_magnetic_atom": 5.0}]}, "ground_state": {"method": "r²SCAN", "program": "dft", "energy_above_hull_meV_per_atom": 54}, "notes_on_the_results": {"notes": ["By their coarse meshes of k-points, the list's energies can be several meV off.", "The polarisation is averaged over about 0.1 eV, and is negative since it favours the minority spin.", "The magnetic order is undecided, since the lowest states are too close to rank with confidence. One of them has opposed spins and no net moment, and the values are for another.", "No state is clearly lower than this one, of those found from seven collinear starts. The list's distances and energies, per Yb, are from rougher runs with fewer k-points, on the structure relaxed from parallel spins. With the full k-points, and relaxed only where that promised a gain, the best other state lies 0.1 meV per Yb lower. That is so slight that parallel spins are shown by convention. The list leaves out further states, from +7.5 up."]}}